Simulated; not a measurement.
{"formula": "Ta", "space_group": "Im-3m", "property": "dilute substitutional solute", "of": {"solute": "Sn"}, "method": {"name": "r²SCAN supercell, relaxed in a fixed cell and corrected for its strain", "program": "dft", "known_error": "In pure non-magnetic metals, plain r²SCAN missed 22 measured heats of solution by 0.13 eV on average and up to 0.5, 32 changes of volume by 0.6 Å³ and up to 3.8, with transition metals' the worst, and 18 bindings with a vacancy by 0.07 eV and up to 0.2, and all three heats at saturation were 0.3 to 0.7 eV too high."}, "notes": ["One atom of Sn took the place of one of Ta in a supercell of 54 atoms that repeats every 9.9 Å, and the atoms were relaxed in the fixed cell.", "No site between the atoms was calculated. Each relaxation kept its starting symmetry, so a lower form with less would have been missed. Zero-point motion and the entropy of vibrations are left out.", "The values leave out spin–orbit coupling.", "The remaining notes are on the crystal's structure and ground state.", "A real form can lie above another if it is made at high pressure or temperature. DFT can also misrank two forms, as r²SCAN puts rutile above anatase, and hcp Co above bcc."], "caution": "The crystal's structure or ground state is in some doubt; see the notes after the results.", "structure": {"cell": {"a": 3.305}, "sites": [["Ta", "2a", 0, 0, 0]], "relaxed_in": "r²SCAN", "starting_structure": "a measured one from the Crystallography Open Database"}, "values": {"replaces": "Ta", "heat_of_solution_from_its_element_eV": -0.32, "heat_of_solution_at_saturation_eV": 0.55, "change_of_volume_Å3_per_solute_atom": 2.8, "strongest_binding_with_a_neighbouring_vacancy_eV": 0.35}, "ground_state": {"method": "r²SCAN", "program": "dft", "energy_above_hull_meV_per_atom": 9, "magnetic_order": "none"}, "notes_on_the_results": {"notes": ["Its heat of solution is −0.32 eV, counted from grey Sn (space group Fd-3m), so dissolving it gives off heat. At saturation the heat is 0.55 eV, with a chemical potential, counted from the element at 0 K, of −0.87 eV for Sn, in equilibrium with solid Ta₁₅Sn from our own calculations. The higher that is, the less dissolves. r²SCAN puts grey tin about 0.1 eV too low beside the metal, which raises a heat that is counted from it.", "Relaxing moves the nearest atoms: 14 Ta by between 0.01 Å inwards and 0.09 Å outwards. By the cell's stress and the host's bulk modulus, each atom of Sn would swell the crystal by 2.8 Å³, or 15% of a mean atom's volume. No moment was put on the solute.", "Its binding energy with a vacancy of Ta at 2.86 Å is 0.35 eV, so they attract. There the Sn moves 0.10 Å towards the empty site. With other neighbours it is 0.29 eV for Ta at 3.30 Å. Each is counted from the solute and the vacancy in cells of their own, with every cell corrected for its strain.", "The remaining notes are on the crystal's structure and ground state.", "The crystal lies 9 meV per atom above another structure of this formula, a measured one (COD 2105715) in space group P-42_1m."]}, "run_times": {"this_property": ["Choice of a supercell: 4 s on 16 vCPUs (Intel Xeon).", "r²SCAN single point, 3 runs (1 atom, 6,912 k-points): 4 to 5 s each on 4 vCPUs (AMD EPYC), summing to 14 s.", "r²SCAN single point, 8 runs: from 24 s (53 atoms, 3×3×3 k-mesh, spin-polarised) to 89 s (53 atoms, 128 k-points) on 16 vCPUs (AMD EPYC), summing to 6.7 min.", "r²SCAN relaxation in a fixed cell, 8 runs (3×3×3 k-mesh): from 13 s (54 atoms, 3 steps) to 59 s (53 atoms, 6 steps) on 16 vCPUs (AMD EPYC), summing to 4.6 min.", "Together these used 3.0 vCPU-hours.", "Its runs, timed or not, include those on the perfect crystal, but not any shared ones behind its elements' energies and its competing phases."]}}